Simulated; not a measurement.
{"formula": "ZrCu4ZnAl2", "space_group": "R-3m", "property": "orbital make-up of the electronic states", "method": {"name": "r²SCAN, with Löwdin's projections of the states", "program": "our DFT code", "known_error": "In our tests on 61 crystals, our DFT code and VASP agreed within 0.05 eV on a centre and 1 point on a share nine times in ten, but another choice of orbitals often changes a share by 10 to 60% of itself, and typically moves a centre by 0.1 eV, or by 0.3 for an early metal's d and 0.7 for a metal's p."}, "notes": ["Our DFT code projects the states on free atoms' orbitals, made orthogonal by Löwdin's method, and our own script averages over energy, so counts and shares are approximate.", "A shell's centre is the mean energy of the middle 80% of its filled states, over all its element's atoms, and its marks are the means around their 10% and 90% points. Its count includes its share of the bonds, so a formally empty shell has one too.", "In our tests against measurement (in arXiv:1505.05245 and arXiv:2007.11150), r²SCAN put the d states of Zn and Cd 1.6 to 3.2 eV too high.", "Energies are from the Fermi level, and states are counted down to −12 eV, or −17 for Zr 4d, Zn 3d and Al 3p. A shell may have gaps between its marks, so its centre is a mean and needn't be a level. Weight in a distant band can pull a mark far out, and the centre too.", "Densities of states are of both spins, and are converged to about 5%, except beside narrow peaks and in dips. Those at the Fermi level are averaged over about 0.1 eV, so beside a steep edge they take in its tail.", "The rest of the states lies in shells that aren't named, such as most elements' outer s, or in no orbital, as between the atoms. Most metals' empty p shells aren't projected on, so their neighbours' counts and shares take in part of that weight."], "values": {"filled_shells": {"Zr 4d": {"electrons_per_atom": 3.3, "centre_eV": -2.03, "lower_mark_eV": -5.2, "upper_mark_eV": -0.2}, "Cu 3d": {"electrons_per_atom": 9.7, "centre_eV": -3.56, "lower_mark_eV": -4.5, "upper_mark_eV": -2.6}, "Zn 3d": {"electrons_per_atom": 10.0, "centre_eV": -7.76, "lower_mark_eV": -8.0, "upper_mark_eV": -7.0}, "Al 3p": {"electrons_per_atom": 2.9, "centre_eV": -3.33, "lower_mark_eV": -7.1, "upper_mark_eV": -0.6}}, "states_at_the_fermi_level_per_eV_per_atom": 0.37, "mean_states_per_eV_per_atom_in_ranges_from_the_fermi_level": {"−1.5 to 0 eV": 0.46, "−0.3 to 0 eV": 0.45, "0 to 0.3 eV": 0.32, "0 to 1.5 eV": 0.25}, "shares_at_the_fermi_level_percent": {"Zr 4d": 38, "Al 3p": 27, "Cu 3d": 15, "the rest": 19}, "states_at_the_fermi_level_per_eV_per_atom_of_its_element": {"Zr 4d": 1.12, "Cu 3d": 0.11, "Zn 3d": 0.01, "Al 3p": 0.4}}, "structure": {"cell": {"a": 4.134, "c": 22.791}, "sites": [["Zr", "3a", 0, 0, 0], ["Cu", "6c", 0, 0, 0.1287], ["Cu", "6c", 0, 0, 0.3932], ["Zn", "3b", 0, 0, 0.5], ["Al", "6c", 0, 0, 0.248]], "relaxed_in": "r²SCAN", "starting_structure": "a calculated one from the Alexandria database"}, "ground_state": {"method": "r²SCAN", "program": "our DFT code", "energy_above_hull_meV_per_atom": 73, "magnetic_order": "none"}, "notes_on_the_results": {"notes": ["Within 1.5 eV of the Fermi level the density of states, per eV and atom and averaged over about 0.1 eV, is highest (0.49) at −0.95 eV. Within 1.5 eV of the Fermi level it is lowest (0.20) at +0.50 eV."]}, "run_times": {"this_property": ["Our DFT code, r²SCAN single point with density of states (8 atoms, 10×10×10 k-mesh, 19×19×19 k-mesh for the density of states): 48 s on 16 vCPUs (Intel Xeon)."]}}